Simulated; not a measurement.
{"formula": "PuPt2In7", "space_group": "I4/mmm", "property": "a calculation that gave no result", "of": {"calculation": "a slab", "settings": {"faces": 3, "most_electrons": 2100, "hybrid_electrons": 1200, "states": true, "thickness": 12, "hybrid": false}, "face": "(1 0 3)", "cut": "1 of 2"}, "method": {"name": "a slab, for the crystal as relaxed in r²SCAN", "program": "dft"}, "notes": ["The remaining notes are on the crystal's structure and ground state.", "A partly filled 5f shell has several states in r²SCAN, and a calculation can end in one that is up to 0.1 eV per atom above the lowest, with another gap and another ranking of the magnetic orders. In our tests, r²SCAN's volumes for metals with moments on plutonium ran from 6% too small to 10% too large.", "The ground state's moments on plutonium are the spins alone, without the orbital moments that spin–orbit coupling brings. The real moments on plutonium, and their order, may be quite different, and in many such metals they vanish.", "DFT can miss strong correlation in the 5f bands of plutonium, so the real states at the Fermi level may be quite different.", "r²SCAN can give a metal moments that are too large, or that the real one lacks, and can choose the wrong order."], "structure": {"cell": {"a": 4.521, "c": 23.063}, "sites": [["Pu", "2a", 0, 0, 0], ["Pt", "4e", 0, 0, 0.3183], ["In", "2b", 0, 0, 0.5], ["In", "4d", 0, 0.5, 0.25], ["In", "8g", 0, 0.5, 0.1094]], "relaxed_in": "r²SCAN", "starting_structure": "a calculated one from the Materials Project"}, "ground_state": {"method": "r²SCAN", "program": "dft", "energy_above_hull_meV_per_atom": 87, "magnetic_order": "antiferromagnetic"}, "notes_on_the_results": {"notes": ["The slab of (1 0 3) gave no values. A run needed more time or memory than it was given.", "The remaining notes are on the crystal's structure and ground state.", "Another structure of this formula, in space group I4/mmm too but with its atoms arranged differently, lies 73 meV per atom below the crystal."]}, "run_times": {"this_calculation": ["The learned potential PET-OMat, first guess at the structure, which DFT may not use (20 atoms): 8 s on 4 vCPUs (AMD EPYC).", "The learned potential PET-OMat, screening and relaxations of candidate slabs, 3 runs (at most 96 atoms): from 52 s (1 face) to 3.2 min (11 faces) on 16 vCPUs, summing to 5.9 min.", "r²SCAN relaxation in a fixed cell, with its SCF unconverged, 4 runs (spin-polarised, cell with vacuum): from 13 min (20 atoms, 36 k-points) to 3.4 h (60 atoms, 12 k-points) on 16 vCPUs (Intel Xeon), summing to 8.7 h.", "r²SCAN relaxation in a fixed cell, with its SCF unconverged, 4 runs (60 atoms, 16 k-points, spin-polarised, cell with vacuum): 56 min to 3.4 h each on 32 vCPUs (Intel Xeon), summing to 7.8 h.", "r²SCAN relaxation in a fixed cell (20 atoms, 36 k-points, spin-polarised, cell with vacuum, 4 steps): 53 min on 32 vCPUs (Intel Xeon).", "r²SCAN single point, with its SCF unconverged (20 atoms, 81 k-points, spin-polarised, cell with vacuum): 55 min on 16 vCPUs (Intel Xeon).", "r²SCAN single point (20 atoms, 81 k-points, spin-polarised, cell with vacuum): 87 min on 32 vCPUs (Intel Xeon).", "r²SCAN single point (20 atoms, 486 k-points, spin-polarised): 6.7 min on 16 vCPUs (Intel Xeon).", "r²SCAN relaxation in a fixed cell, out of memory, 4 runs (60 atoms, spin-polarised, cell with vacuum): from 4 s (12 k-points) to 8 s (16 k-points) on 32 vCPUs (Intel Xeon), summing to 23 s.", "r²SCAN relaxation in a fixed cell, unfinished (60 atoms, 12 k-points, spin-polarised, cell with vacuum): 5.1 h on 16 vCPUs (Intel Xeon).", "Together these used 563 vCPU-hours."]}}